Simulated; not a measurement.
{"formula": "C3H4KN7O", "space_group": "P2_1", "property": "large polarons", "method": {"name": "r²SCAN+rVV10, by Fröhlich's model and Feynman's solution of it, from the band masses, the Born charges and the vibrations at Γ, with the response to a field in r²SCAN", "program": "dft", "known_error": "In our tests on six simple semiconductors and halides, the electrons' coupling lay within 20% of the value that follows from measurements in five (listed by Devreese, arXiv:cond-mat/0004497) and was half of it in CuCl (whose measured phonon we took from memory), and holes, edges of d or f bands and compounds of Pb, Bi or Po weren't tested."}, "notes": ["Masses are in electron masses, at the polar phonons' energy from each band edge, and α is the Fröhlich coupling. The model leaves out short-range forces, which can trap a carrier whatever its α.", "Here k is in the reciprocal vectors of the cell that is given.", "The remaining notes are on the crystal's structure and ground state.", "The gap in r²SCAN+rVV10 is typically 20 to 30% too narrow, by our tests."], "structure": {"cell": {"a": 3.61, "b": 12.369, "c": 7.589, "beta": 94.21}, "sites": [["K", "2a", 0.0134, 0, 0.165], ["C", "2a", 0.2068, 0.7942, 0.8429], ["C", "2a", 0.3597, 0.142, 0.8106], ["C", "2a", 0.3934, 0.7506, 0.0027], ["O", "2a", 0.4762, 0.5459, 0.5735], ["N", "2a", 0.038, 0.3092, 0.4167], ["N", "2a", 0.0788, 0.4017, 0.3354], ["N", "2a", 0.0725, 0.895, 0.8292], ["N", "2a", 0.1398, 0.739, 0.6923], ["N", "2a", 0.3669, 0.2399, 0.738], ["N", "2a", 0.4906, 0.6449, 0.024], ["N", "2a", 0.4778, 0.8116, 0.1445], ["H", "2a", 0.2544, 0.2661, 0.6133], ["H", "2a", 0.2491, 0.0714, 0.7418], ["H", "2a", 0.3308, 0.5062, 0.4805], ["H", "2a", 0.3495, 0.6145, 0.5917]], "relaxed_in": "r²SCAN+rVV10", "starting_structure": "a measured one from the Crystallography Open Database"}, "values": {"electron_frohlich_coupling": 7.23, "electron_polaron_binding_meV": null, "electron_polaron_mass_m_e": null, "hole_frohlich_coupling": null, "hole_polaron_binding_meV": null, "hole_polaron_mass_m_e": null, "mean_longitudinal_polar_phonon_meV": 35}, "ground_state": {"method": "r²SCAN+rVV10", "program": "dft", "energy_above_hull_meV_per_atom": 187, "magnetic_order": "none"}, "notes_on_the_results": {"notes": ["ε∞ is 2.65 and ε₀ is 4.36, and 1/ε∞ − 1/ε₀, as a mean over directions, is 0.151. The longitudinal polar modes that screen most lie between 12 and 160 meV. One mean stands for them only roughly.", "Electrons, at the zone-boundary point k = (0.5, 0, 0): the conductivity mass is 4.4, and α uses ⟨√m⟩² = 4.5. Summed over the polar modes, α is 7.23, and with a mean phonon of 35 meV the length √(ħ/2mω) is 4.9 Å. The polaron is bound by 297 meV, and its mass is 94. The polaron's binding and mass count as no value, since so strongly coupled a carrier may well trap itself and hop, which a large polaron's model doesn't describe.", "Holes, at the zone-boundary point k = (0.5, 0, −0.5): their bands are flat in some direction, so they have no mass, and the model doesn't apply."]}, "run_times": {"this_property": ["r²SCAN+rVV10 finite-difference Γ-point phonons with their ground state (32 atoms, 30 k-points): 5.0 min on 16 vCPUs (AMD EPYC).", "r²SCAN DFPT permittivity and Born charges with their ground state (32 atoms, 30 k-points, further k-points of its own for the field's response): 17 s on 16 vCPUs (AMD EPYC).", "r²SCAN+rVV10 single point with band energies, 5 runs (32 atoms, 30 k-points): from 8 s (bands at 6 k-points) to 25 s (bands at 105 k-points) on 16 vCPUs (AMD EPYC), summing to 76 s.", "Together these used 1.8 vCPU-hours."]}}